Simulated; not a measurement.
{"series": "Reduction of Ru(VII) with only water's ligands, at a net charge of q, to Ru(VI), with no proton", "what_changes": "the net charge q, by protons", "about": "These values are gathered from the members' own records, and the series may have further members that aren't given here. A pair of members is compared in the methods that have both. The methods disagree on it if two put it in opposite orders, each by more than any stated margin, and it's otherwise too close to tell if one is within that margin. Signs are counted likewise. A percentage is null where the mean size is within the margin. Agreement between methods doesn't show that they're right.", "quantities": [{"quantity": "standard potential against the hydrogen electrode, in V, with 12 outer waters", "methods_and_checks": ["Single points in def2-TZVPD and SMD water, with any CCSD(T) in a local approximation (DLPNO) and near its basis limit, on B3LYP-D4's structures and vibrations of the lowest forms that a learned potential proposed, at 25 °C. Any CCSD(T) has ωB97M-V's outer waters. All methods share their arrangements, which scatter by about 6 kJ/mol a solute, so small differences between members may be chance. Against 76 potentials that were measured, or follow from measured constants, ωB97M-V's values with 12 outer waters were 0.20 V off on average (34% of their mean size), with a mean error of +0.12. The other methods' average misses were: PBE0-D3(BJ) 0.19, r²SCAN-D4 0.31, CCSD(T) 0.08 (on 12). Between like-charged cases that differ only in the ion or the ligand, the 104 changes were off by 35% of their measured mean size, and 96% of the 83 of 0.2 V or more had the right sign. Within one oxidation state, the 46 changes were off by 14% of their measured mean size, and 100% of the 35 of 0.2 V or more had the right sign. The check of ωB97M-V, whose marks were 0.3 V, 50% and 85%, was passed."], "members": [{"member": "q = 0", "note": "[RuO₃(OH)(H₂O)] + e⁻ ⇌ [RuO₃(OH)(H₂O)]⁻. Its record lists a doubt.", "ωB97M-V": 1.55, "PBE0-D3(BJ)": 1.5, "r²SCAN-D4": 1.13}, {"member": "q = −1", "note": "[RuO₄]⁻ + H₂O + e⁻ ⇌ [RuO₃(OH)₂]²⁻.", "ωB97M-V": 1.18, "PBE0-D3(BJ)": 0.95, "r²SCAN-D4": 0.7}], "agreement": {"margin": 0.05, "all methods": {"on_each_member's_sign": {"agree": 2, "disagree": 0}, "on_each_pair's_order": {"agree": 1, "disagree": 0}}, "PBE0-D3(BJ) against ωB97M-V": {"on_each_member's_sign": {"agree": 2, "disagree": 0}, "on_each_pair's_order": {"agree": 1, "disagree": 0}, "mean_difference": -0.14, "mean_absolute_difference_as_percent_of_the_mean_size": 10.3, "mean_absolute_difference_in_changes_between_members_as_percent_of_their_mean_size": 48.6}, "r²SCAN-D4 against ωB97M-V": {"on_each_member's_sign": {"agree": 2, "disagree": 0}, "on_each_pair's_order": {"agree": 1, "disagree": 0}, "mean_difference": -0.45, "mean_absolute_difference_as_percent_of_the_mean_size": 33.0, "mean_absolute_difference_in_changes_between_members_as_percent_of_their_mean_size": 16.2}}}, {"quantity": "standard potential against the hydrogen electrode, in V, with no outer waters", "methods_and_checks": ["Single points in def2-TZVPD and SMD water, with any CCSD(T) in a local approximation (DLPNO) and near its basis limit, on B3LYP-D4's structures and vibrations of the lowest forms that a learned potential proposed, at 25 °C. Each species' form was chosen by ωB97M-V, allowing for outer waters, and so needn't be its lowest without them, or in another method. Against 76 potentials that were measured, or follow from measured constants, ωB97M-V's values with no outer waters were 0.47 V off on average (83% of their mean size), with a mean error of +0.43. The other methods' average misses were: PBE0-D3(BJ) 0.36, r²SCAN-D4 0.27, LC-ωPBE-D3(BJ) 0.44, CCSD(T) 0.29 (on 12). Between like-charged cases that differ only in the ion or the ligand, the 104 changes were off by 29% of their measured mean size, and 99% of the 83 of 0.2 V or more had the right sign. Within one oxidation state, the 46 changes were off by 18% of their measured mean size, and 100% of the 35 of 0.2 V or more had the right sign. The check of ωB97M-V, whose marks were 0.3 V, 50% and 85%, was missed."], "members": [{"member": "q = 0", "note": "[RuO₃(OH)(H₂O)] + e⁻ ⇌ [RuO₃(OH)(H₂O)]⁻. Its record lists a doubt.", "ωB97M-V": 1.56, "PBE0-D3(BJ)": 1.24, "r²SCAN-D4": 0.89, "LC-ωPBE-D3(BJ)": 1.45}, {"member": "q = −1", "note": "[RuO₄]⁻ + H₂O + e⁻ ⇌ [RuO₃(OH)₂]²⁻.", "ωB97M-V": 0.64, "PBE0-D3(BJ)": 0.24, "r²SCAN-D4": -0.03, "LC-ωPBE-D3(BJ)": 0.51}], "agreement": {"margin": 0.05, "all methods": {"on_each_member's_sign": {"agree": 1, "disagree": 0, "too_close_to_tell": 1}, "on_each_pair's_order": {"agree": 1, "disagree": 0}}, "PBE0-D3(BJ) against ωB97M-V": {"on_each_member's_sign": {"agree": 2, "disagree": 0}, "on_each_pair's_order": {"agree": 1, "disagree": 0}, "mean_difference": -0.36, "mean_absolute_difference_as_percent_of_the_mean_size": 32.7, "mean_absolute_difference_in_changes_between_members_as_percent_of_their_mean_size": 8.7}, "r²SCAN-D4 against ωB97M-V": {"on_each_member's_sign": {"agree": 1, "disagree": 0, "too_close_to_tell": 1}, "on_each_pair's_order": {"agree": 1, "disagree": 0}, "mean_difference": -0.67, "mean_absolute_difference_as_percent_of_the_mean_size": 60.9, "mean_absolute_difference_in_changes_between_members_as_percent_of_their_mean_size": 0.0}, "LC-ωPBE-D3(BJ) against ωB97M-V": {"on_each_member's_sign": {"agree": 2, "disagree": 0}, "on_each_pair's_order": {"agree": 1, "disagree": 0}, "mean_difference": -0.12, "mean_absolute_difference_as_percent_of_the_mean_size": 10.9, "mean_absolute_difference_in_changes_between_members_as_percent_of_their_mean_size": 2.2}}}]}